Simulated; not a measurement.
{"formula": "Sr2MnSi2O7", "space_group": "P-42_1m", "property": "surface energy and band edges", "of": {"face": "(1 1 0)", "terminations": ["SiO, with 2 O at 0.61 Å beneath it as cut", "Sr, with 2 O at 0.62 Å beneath it as cut"]}, "method": {"name": "r²SCAN+U (U = 1.7 eV on Mn) on a slab, with HSE06 for the band edges that are marked so", "program": "dft", "known_error": "Magnets with a gap are untested, and on ten faces of other crystals ionisation energies were on average 0.8 eV too low in r²SCAN and 0.4 eV off in HSE06, and up to 1.7 and 1.1 too low. No slab in those tests had a U."}, "notes": ["The slab was started in the crystal's magnetic order, and no other was tried at the face.", "The band edges are the crystal's own, and leave out the face's states in the gap, which either side may hold.", "The moments are sizes, for each element's outermost atoms, however deep those lie. Each is within a sphere whose radius is about 0.4 of its atom's shortest bond, so a change in that bond at the face changes the value by that alone.", "The cut isn't flat, but goes round some atoms.", "The cut breaks 11.8 Sr–O (2.56 to 2.80 Å), 3.4 Mn–O (2.03 Å) and 1.7 Si–O (1.66 Å) bonds per nm², for the two new faces together.", "The slab's two sides differ, so its energy and stress are their means, and any pair of numbers is in the order of the terminations.", "With a U, the d or f electrons at a face may have several states, and no other was sought.", "The slab is bare and stoichiometric. A learned potential (PET-OMat) chose its cut and starting positions, from which r²SCAN+U relaxed it, with its middle held. A reconstruction may have been missed.", "The remaining notes are on the crystal's structure and ground state.", "In our tests on oxides of divalent Mn or Ni, the gap in r²SCAN with a U was mostly too narrow, by up to 1.8 eV.", "r²SCAN+U can choose the wrong magnetic order, or give one to a crystal that really has none."], "caution": "Some of these results are doubtful; see the notes after them.", "structure": {"cell": {"a": 8.143, "c": 5.157}, "sites": [["Sr", "4e", 0.1665, 0.6665, 0.4938], ["Mn", "2a", 0, 0, 0], ["Si", "4e", 0.3633, 0.8633, 0.0616], ["O", "2c", 0, 0.5, 0.8336], ["O", "4e", 0.3601, 0.8601, 0.7511], ["O", "8f", 0.0784, 0.196, 0.7915]], "relaxed_in": "r²SCAN+U (U = 1.7 eV on Mn)", "starting_structure": "a measured one from the Crystallography Open Database", "slab": {"atoms": 72, "thickness_A": 17.3, "surface_cell": {"a": 5.16, "b": 11.52, "gamma": 90.0}}}, "values": {"mean_surface_energy_J_per_m2": 1.17, "ionisation_energy_eV": [5.06, 4.21], "electron_affinity_eV": [1.67, 0.82], "ionisation_energy_hse06_eV": [5.64, 4.85], "electron_affinity_hse06_eV": [1.29, 0.51], "filled_surface_states_above_valence_top_eV": 0.17, "empty_surface_states_below_conduction_bottom_eV": 0.65, "mean_tensile_surface_stress_averaged_over_directions_N_per_m": -0.1, "outer_atoms_move_out_from_slab_middle_A": [{"Si": -0.3, "O": -0.14}, {"Sr": -0.41}], "moment_within_spheres_of_topmost_atoms_μB": [{"Mn": 3.86}, {"Mn": 4.03}], "their_moment_within_spheres_in_the_crystal_μB": [{"Mn": 4.05}, {"Mn": 4.05}]}, "ground_state": {"method": "r²SCAN+U", "program": "dft", "energy_above_hull_meV_per_atom": 0, "magnetic_order": "antiferromagnetic"}, "notes_on_the_results": {"notes": ["The lowest of the face's empty states lies only 1.47 eV under the lower of the two vacuum levels. If it's on that side, it may reach well outside the face.", "Another cut of this face gives 1.19 J/m²."]}, "run_times": {"this_property": ["The learned potential PET-OMat, first guess at the structure, which DFT may not use (24 atoms): 8 s on 4 vCPUs (Intel Xeon).", "The learned potential PET-OMat, screening and relaxations of candidate slabs, 4 runs: from 3.8 min (at most 96 atoms, 1 face) to 10 min (at most 96 atoms, 9 faces) on 16 vCPUs (Intel Xeon), summing to 25 min.", "r²SCAN+U relaxation in a fixed cell, 8 runs (spin-polarised, cell with vacuum): from 85 s (48 atoms, 8 k-points, 7 steps) to 4.4 min (144 atoms, 4 k-points, 6 steps) on 16 vCPUs (AMD EPYC), summing to 20 min.", "r²SCAN+U single point, 14 runs (spin-polarised): from 20 s (24 atoms, 54 k-points) to 3.5 min (120 atoms, 9 k-points, cell with vacuum) on 16 vCPUs (AMD EPYC), summing to 19 min.", "r²SCAN+U single point, 2 runs (24 atoms, spin-polarised): 45 s (40 k-points) and 46 s (36 k-points) on 4 vCPUs (AMD EPYC).", "r²SCAN+U single point with band energies, 4 runs (spin-polarised, cell with vacuum): from 3.3 min (72 atoms, 8 k-points, bands at 22 k-points) to 8.7 min (120 atoms, 9 k-points, bands at 17 k-points) on 16 vCPUs (AMD EPYC), summing to 24 min.", "r²SCAN+U single point with band energies, 2 runs (24 atoms, bands at 1 k-point, spin-polarised): 16 s (16 k-points) and 24 s (36 k-points) on 4 vCPUs (AMD EPYC).", "HSE06 single point (24 atoms, 16 k-points, spin-polarised): 2.0 min on 16 vCPUs (AMD EPYC).", "HSE06 single point, 2 runs (48 atoms, 6 k-points, spin-polarised, cell with vacuum): 31 to 35 min each on 16 vCPUs (AMD EPYC).", "HSE06 single point (96 atoms, 4 k-points, spin-polarised, cell with vacuum): 4.7 h on 32 vCPUs (Intel Xeon).", "Together these used 193 vCPU-hours.", "These runs were for 4 cuts of its faces together."]}}